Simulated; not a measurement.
{"formula": "BiAuS2", "space_group": "Pm", "property": "refractive index and optical absorption", "method": {"name": "r²SCAN with spin–orbit coupling, by independent particles, with the shift that would give HSE06's gap without the coupling, and without excitons, local fields or phonons", "program": "dft", "known_error": "In our tests it missed 15 measured gaps of compounds of Tl, Pb or Bi by 0.4 eV on average, mostly too low, and eight refractive indices were 4% too high."}, "notes": ["Each transition is smeared by 0.1 eV, which limits how well an onset is placed.", "The remaining notes are on the crystal's structure and ground state.", "The ground state's two gaps alone don't show whether spin–orbit coupling has inverted the bands.", "Without spin–orbit coupling, the gap in r²SCAN+rVV10 of a compound of Pb, Bi or Po can be far wider than the real one, as it is in PbTe and Bi₂Te₃.", "With spin–orbit coupling a gap in r²SCAN+rVV10 is usually too narrow, unless the bands are inverted, so it needn't be nearer the real one than the gap without."], "caution": "The crystal's structure or ground state is in some doubt; see the notes after the results.", "values": {"refractive_index_at_long_wavelengths": 3.47, "electronic_permittivity": 12.0, "refractive_index_at_589_nm": 3.94, "refractive_index_at_589_nm_by_polarisation": {"at 24° from c": 3.55, "at 35° from a": 4.06, "along b": 4.19}, "birefringence_at_long_wavelengths": 0.464, "birefringence_at_589_nm": 0.646, "abbe_number": null, "onset_of_direct_absorption_at_1_per_μm_eV": 1.14, "onset_above_band_gap_eV": 0.26, "onset_of_direct_absorption_at_10_per_μm_eV": 1.66, "direct_absorption_at_589_nm_per_μm": 24, "efficiency_of_an_ideal_solar_cell_0.5_μm_thick_by_direct_absorption_percent": 22.8}, "structure": {"cell": {"a": 4.198, "b": 7.588, "c": 6.251, "beta": 101.26}, "sites": [["Bi", "1a", 0, 0, 0], ["Bi", "1b", 0.0232, 0.5, 0.8787], ["Au", "2c", 0.4079, 0.253, 0.3386], ["S", "1a", 0.7341, 0, 0.3485], ["S", "1b", 0.0708, 0.5, 0.3073], ["S", "2c", 0.5948, 0.2483, 0.8071]], "relaxed_in": "r²SCAN+rVV10", "starting_structure": "a calculated one from the Alexandria database"}, "ground_state": {"method": "r²SCAN+rVV10", "program": "dft", "energy_above_hull_meV_per_atom": 83, "magnetic_order": "none"}, "notes_on_the_results": {"notes": ["Every transition is moved up by 0.34 eV, which without the coupling would make the least direct gap 1.53 eV, as in HSE06. The coupling narrows r²SCAN's least direct gap by 0.48 eV, to 0.70 eV, which the shift makes 1.05 eV. It narrows r²SCAN's band gap by 0.51 eV, and the same change turns the 1.39 eV in HSE06 into 0.88 eV.", "Some polarisation reaches 1 per μm at 1.05 eV, and at 1.41 eV all of them do, a spread of 0.36 eV. The first polarisation lies nearly perpendicular to the ab plane and the last along b, 90° apart.", "Up to 8 eV, the mean ε₂, smoothed by 0.1 eV, has a peak of 12 at 3.6 eV.", "Light of 589 nm lies above the direct gap, so the index there is the real part of a complex one, which we haven't tested and which can change fast with the wavelength. The mean index doesn't rise from 656 nm to 486, where it is 4.06 and 3.68, so it has no Abbe number.", "Sunlight (AM1.5G) offers 52.1 mA/cm² above the band gap of 0.88 eV, of which a film 500 nm thick on a mirror, with no reflection at its front, absorbs 42.0 by direct transitions. With only the radiative loss of a perfect absorber with that gap, a film's efficiency would be 22.8%.", "Without the coupling, by the same functional and shift, absorption would reach 1 per μm at 1.54 eV, which is 0.15 eV above its band gap of 1.39 eV; the spread between polarisations would be 0.33 eV; at 589 nm the absorption would be 14 per μm and the index 4.06; a film's efficiency would be 27.2%.", "The remaining notes are on the crystal's structure and ground state.", "The crystal's strongest bonds, judged by their lengths, formed layers before its relaxation, and now form a three-dimensional network.", "Another structure of this formula, one built by analogy with a form of AgBiS₂, in space group P3_221, lies 27 meV per atom below the crystal."]}, "run_times": {"this_property": ["r²SCAN single point, 2 runs (8 atoms): 10 s (48 k-points) and 32 s (216 k-points) on 4 vCPUs (Intel Xeon).", "r²SCAN single point with band energies, 3 runs (8 atoms, 48 k-points): from 13 s (bands at 30 k-points) to 30 s (bands at 69 k-points) on 4 vCPUs (Intel Xeon), summing to 64 s.", "HSE06 single point with band energies (8 atoms, 84 k-points, bands at 10 k-points): 42 s on 16 vCPUs (Intel Xeon).", "r²SCAN+SOC single point with band energies (8 atoms, 48 k-points, with a search for the band edges over many further k-points): 25 s on 16 vCPUs (Intel Xeon).", "r²SCAN+SOC single point with independent-particle optics (8 atoms, 270 k-points, 2,160-point k-mesh for the optics, 166 bands): 11 min on 16 vCPUs (Intel Xeon).", "r²SCAN single point with independent-particle optics (8 atoms, 270 k-points, 2,160-point k-mesh for the optics, 83 bands): 2.0 min on 16 vCPUs (Intel Xeon).", "r²SCAN single point with independent-particle optics (8 atoms, 90 k-points, 83 bands, k·p interpolation between the k-points): 36 s on 4 vCPUs (Intel Xeon).", "Together these used 4.1 vCPU-hours."]}}